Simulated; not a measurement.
{"formula": "SnGe3Se4", "space_group": "Pm", "property": "Raman spectrum", "method": {"name": "harmonic modes at Γ, from force constants by displacements in r²SCAN+rVV10, and Born charges and Raman tensors by perturbation theory in r²SCAN, with Placzek's formula for a powder's areas at 532 nm and 300 K, off resonance", "program": "The DFT code, with our own scripts for the modes, their symmetries and their areas", "known_error": "In our tests on 40 insulators, half of 110 measured Raman lines were met within 1.4%, and nine in ten within 7%; the line of largest area was the one that is measured strongest in 8 of 10 crystals (whose spectra we took from memory), and no efficiency was set against a measured one."}, "notes": ["Strongest means of largest area. Widths aren't calculated, and a narrow line may stand taller.", "Only a few kinds of bond are examined in naming a mode's motion, so it may also stretch others.", "Polar modes are given at their transverse frequencies, with only the Raman area that is scattered within about 15 cm⁻¹ of those. Their longitudinal and oblique waves scatter at other frequencies, and are left out of the lines, the total and the shares.", "Stability away from Γ wasn't calculated.", "The values leave out spin–orbit coupling."], "caution": "Some of these results are doubtful; see the notes after them.", "structure": {"cell": {"a": 4.566, "b": 3.876, "c": 11.079, "beta": 90.21}, "sites": [["Sn", "1a", 0, 0, 0], ["Ge", "1a", 0.2715, 0, 0.5082], ["Ge", "1b", 0.5188, 0.5, 0.265], ["Ge", "1b", 0.7759, 0.5, 0.757], ["Se", "1a", 0.4085, 0, 0.7345], ["Se", "1a", 0.8878, 0, 0.2455], ["Se", "1b", 0.4122, 0.5, 0.0387], ["Se", "1b", 0.9045, 0.5, 0.5341]], "relaxed_in": "r²SCAN+rVV10", "starting_structure": "a calculated one from the Open Quantum Materials Database"}, "values": {"lines_allowed_by_symmetry": 21, "strongest_line_cm-1": 153, "strongest_line_percent_of_area": 17, "strongest_line_efficiency_1e-9_per_cm_per_sr": 17000, "total_efficiency_1e-9_per_cm_per_sr": 100000, "lines": [{"frequency_cm-1": 35, "symmetry": "A″", "area_percent_of_strongest": null, "kinetic_energy_and_motion": "Se 45%, Ge 36%, Sn 18%"}, {"frequency_cm-1": 36, "symmetry": "A′", "area_percent_of_strongest": null, "kinetic_energy_and_motion": "Se 45%, Ge 35%, Sn 20%"}, {"frequency_cm-1": 57, "symmetry": "A′", "area_percent_of_strongest": 18, "kinetic_energy_and_motion": "Se 45%, Ge 43%"}, {"frequency_cm-1": 65, "symmetry": "A″", "area_percent_of_strongest": 17, "kinetic_energy_and_motion": "Sn 37%, Ge 33%, Se 30%"}, {"frequency_cm-1": 76, "symmetry": "A′", "area_percent_of_strongest": 52, "kinetic_energy_and_motion": "Se 39%, Sn 38%, Ge 23%"}, {"frequency_cm-1": 77, "symmetry": "A′", "area_percent_of_strongest": 21, "kinetic_energy_and_motion": "Se 39%, Ge 33%, Sn 27%"}, {"frequency_cm-1": 78, "symmetry": "A″", "area_percent_of_strongest": 33, "kinetic_energy_and_motion": "Ge 67%, Se 33%"}, {"frequency_cm-1": 84, "symmetry": "A′", "area_percent_of_strongest": 19, "kinetic_energy_and_motion": "Ge 49%, Se 49%"}, {"frequency_cm-1": 99, "symmetry": "A′", "area_percent_of_strongest": 8, "kinetic_energy_and_motion": "Se 48%, Ge 46%"}, {"frequency_cm-1": 144, "symmetry": "A″", "area_percent_of_strongest": 56, "kinetic_energy_and_motion": "Se 61%, Sn 22%, Ge 17%"}, {"frequency_cm-1": 153, "symmetry": "A′", "area_percent_of_strongest": 100, "kinetic_energy_and_motion": "Se 61%, Sn 34%"}, {"frequency_cm-1": 156, "symmetry": "A″", "area_percent_of_strongest": 31, "kinetic_energy_and_motion": "Se 65%, Ge 31%; stretches Ge–Se"}, {"frequency_cm-1": 158, "symmetry": "A″", "area_percent_of_strongest": 40, "kinetic_energy_and_motion": "Ge 50%, Se 50%; stretches Ge–Se"}, {"frequency_cm-1": 163, "symmetry": "A″", "area_percent_of_strongest": 5, "kinetic_energy_and_motion": "Se 68%, Ge 32%; stretches Ge–Se"}, {"frequency_cm-1": 166, "symmetry": "A′", "area_percent_of_strongest": 26, "kinetic_energy_and_motion": "Se 75%, Sn 22%"}, {"frequency_cm-1": 174, "symmetry": "A′", "area_percent_of_strongest": 46, "kinetic_energy_and_motion": "Se 51%, Ge 49%; stretches Ge–Se"}, {"frequency_cm-1": 183, "symmetry": "A′", "area_percent_of_strongest": 72, "kinetic_energy_and_motion": "Se 53%, Ge 46%; stretches Ge–Se"}, {"frequency_cm-1": 199, "symmetry": "A′", "area_percent_of_strongest": 21, "kinetic_energy_and_motion": "Ge 51%, Se 49%; stretches Ge–Se"}, {"frequency_cm-1": 202, "symmetry": "A′", "area_percent_of_strongest": 14, "kinetic_energy_and_motion": "Se 50%, Ge 49%; stretches Ge–Se"}, {"frequency_cm-1": 206, "symmetry": "A′", "area_percent_of_strongest": 15, "kinetic_energy_and_motion": "Ge 52%, Se 48%; stretches Ge–Se"}, {"frequency_cm-1": 228, "symmetry": "A′", "area_percent_of_strongest": 2, "kinetic_energy_and_motion": "Se 50%, Ge 48%; stretches Ge–Se"}], "optical_modes_by_where_symmetry_allows_them": {"Raman and infrared": "14A′ + 7A″"}, "mean_electronic_permittivity": 13.53}, "ground_state": {"method": "r²SCAN+rVV10", "program": "dft", "energy_above_hull_meV_per_atom": 30, "magnetic_order": "none"}, "notes_on_the_results": {"notes": ["Its lines under 50 cm⁻¹ aren't counted among the strongest, in the shares or in the efficiencies. They lie close to the laser's own line, and their areas go nearly as the inverse square of an unsure frequency. As calculated, and in percent of the strongest line above 50 cm⁻¹, those areas are 26 at 35 and 64 at 36 cm⁻¹.", "The line at 183 cm⁻¹ is 72% as strong as the strongest, so the calculation's error could make them change places.", "In the vibration at 153 cm⁻¹, with the largest move of an atom taken as 0.1 Å, the first-order changes of length include −0.03 to +0.04 Å for Ge–Se (2.54 to 2.58 Å long, and changing most at 2.58) and +0.04 to +0.15 Å for Sn–Se (2.73 to 2.77 Å long, and changing most at 2.77).", "For the three strongest lines above 50 cm⁻¹, the sites with at least 15% of the kinetic energy are: Se2 (51%) and Sn (34%) in the A′ line at 153 cm⁻¹; Ge2 (30%), Se3 (28%) and Se4 (16%) in the A′ line at 183 cm⁻¹; Se3 (55%), Sn (22%) and Ge2 (16%) in the A″ line at 144 cm⁻¹. An element's sites are numbered in the structure's order.", "With a least direct gap of only 1.10 eV in r²SCAN+rVV10, the Raman strengths are rough, and in our test a gap of 1.2 eV gave ZnO the wrong strongest line. They grow fast as a gap narrows, so any error in the gap shows in them, and a laser of 2.33 eV that is near the real gap, or above it, gives other strengths, by resonance.", "The remaining notes are on the crystal's structure and ground state.", "At its size, the gap in r²SCAN+rVV10 is typically 20 to 40% too narrow, by our tests, and can be under half the real one."]}, "run_times": {"this_property": ["r²SCAN+rVV10 finite-difference Γ-point phonons with their ground state (8 atoms, 120 k-points): 96 s on 16 vCPUs (AMD EPYC).", "r²SCAN DFPT permittivity and Born charges with their ground state (8 atoms, 120 k-points, 360-point k-mesh for the density and further k-points of its own for the field's response): 2.2 min on 16 vCPUs (AMD EPYC).", "r²SCAN DFPT Raman tensors and χ⁽²⁾ with their ground state (8 atoms, 60 k-points, 840-point k-mesh for the density and further k-points of its own for the field's response): 18 min on 16 vCPUs (Intel Xeon).", "Together these used 5.9 vCPU-hours."]}}